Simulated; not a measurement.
{"formula": "NaEuIrH6", "space_group": "F-43m", "property": "Mössbauer parameters", "of": {"nucleus": "151Eu"}, "method": {"name": "r²SCAN", "program": "dft", "known_error": "In our tests its isomer shifts missed 26 measured ones by 1.3 mm/s on average, of a range of 14."}, "notes": ["The parameters are for atoms at rest. Velocities are for the γ ray of 21.54 keV.", "The isomer shift is against EuF₃, from the density at the nucleus by a straight line that is fitted to the measured shifts of 26 sites. It spreads the shifts of Eu(II) about half as widely again as they are measured. For Eu(III) it has held only in oxides and a fluoride. Beside Cl and Br, r²SCAN left that ion partly divalent, and its shift 4 mm/s too low.", "The values leave out spin–orbit coupling.", "The remaining notes are on the crystal's structure and ground state.", "r²SCAN can make the volume of a compound of divalent Eu 5% too small.", "r²SCAN puts europium's filled 4f states too high, so the real gap may be much wider than r²SCAN's.", "With spin–orbit coupling a gap in r²SCAN is usually too narrow, so it needn't be nearer the real one than the gap without.", "r²SCAN can choose the wrong magnetic order, or give one to a crystal that really has none."], "structure": {"cell": {"a": 7.366}, "sites": [["Na", "4a", 0, 0, 0], ["Eu", "4b", 0.5, 0.5, 0.5], ["Ir", "4c", 0.25, 0.25, 0.25], ["H", "24g", 0.0227, 0.25, 0.25]], "relaxed_in": "r²SCAN", "starting_structure": "a calculated one, made by putting other elements into a structure from the Materials Project or the Crystallography Open Database and relaxing it with the learned potential PET-OMat"}, "values": {"sites": {"Eu": {"isomer_shift_mm_per_s": -11.8, "quadrupole_coupling_mm_per_s": 0}}}, "ground_state": {"method": "r²SCAN", "program": "dft", "energy_above_hull_meV_per_atom": 0, "magnetic_order": "ferromagnetic"}, "notes_on_the_results": {"notes": ["No hyperfine field is given, since in our tests at Eu and Gd its contact part was 3 to 8 times the whole measured field."]}, "run_times": {"this_property": ["r²SCAN single point with electric field gradients (9 atoms, 8×8×8 k-mesh, spin-polarised): 19 s on 4 vCPUs (Intel Xeon)."]}}